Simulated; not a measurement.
{"formula": "Mg2ZrPd9", "space_group": "P4/mmm", "property": "relaxed structure and formation energy", "method": {"name": "r²SCAN", "program": "dft", "known_error": "On alloys and other crystals with few anions or none in our tests, it missed measured formation enthalpies by 0.05 eV per atom and volumes by 1.5% on average. Its competing phases and elements may have used any of our builds. Put on one zero, their energies agreed within 0.13 meV per atom in nine of ten, but about one magnetic run in fifty ended in another state."}, "notes": ["A learned potential took the relaxation's first steps, and DFT finished it. No distortion of lower symmetry was looked for, except any that an order of spins or orbitals brings, so the crystal may be unstable against one.", "The hull is built from a list of measured and predicted phases of these elements, in the same method. Most of those were relaxed by a learned potential and then loosely by DFT, which in a few left the potential's cell as it was.", "In our tests the cohesive energies of 22 transition metals missed by 0.4 eV per atom on average, and a compound carries its elements' errors in proportion.", "The states at the Fermi level are averaged over about 0.1 eV.", "A label such as Pd1 counts that element's sites, in the structure's order.", "The formation energy is relative to hcp Mg, ω-Zr (lower in r²SCAN than its usual form) and fcc Pd (ferromagnetic in r²SCAN, unlike the real metal; the moments lower that metal by about 10 meV per Pd atom).", "Our list of phases has no other structure of this formula, so none was compared."], "values": {"formation_energy_eV_per_atom": -0.602, "energy_above_hull_meV_per_atom": 13, "cohesive_energy_eV_per_atom": 4.44, "band_gap_eV": 0.0, "states_at_fermi_level_per_eV_per_atom": 0.82, "unenhanced_sommerfeld_coefficient_mJ_per_K2_per_mol_of_atoms": 1.94, "density_g_per_cm3": 9.8, "volume_Å3_per_atom": 15.5, "magnetic_order": "none", "dimensions_of_bonding": 3, "is_polar": false, "nearest_neighbours_Å": {"Mg–Pd": 2.76, "Pd–Pd": 2.78, "Zr–Pd": 2.8}, "neighbours": {"Mg": "12 Pd (4 at 2.76, 4 at 2.80 and 4 at 2.82 Å) [cuboctahedron]", "Zr": "12 Pd (4 at 2.80 and 8 at 2.81 Å) [cuboctahedron]", "Pd1": "4 Zr at 2.80 Å and 8 Pd at 2.81 Å [cuboctahedron]", "Pd2": "4 Mg at 2.76 Å and 8 Pd at 2.80 Å [cuboctahedron]", "Pd3": "8 Pd (4 at 2.78 and 4 at 2.80 Å) and 4 Mg at 2.80 Å [cuboctahedron]", "Pd4": "8 Pd (2 at 2.78, 4 at 2.80 and 2 at 2.81 Å), 2 Zr at 2.81 Å and 2 Mg at 2.82 Å [cuboctahedron]"}, "shortest_distances_of_other_pairs_Å": {"Mg–Mg": 3.84, "Zr–Zr": 3.96, "Mg–Zr": 3.99}, "lowest_mixture_of_other_formulas": [{"formula": "MgZrPd6", "space_group": "P4/mmm", "share_of_atoms": 0.667, "formation_energy_eV_per_atom": -0.688, "structure_is_by_analogy": true}, {"formula": "MgPd3", "space_group": "I4/mmm", "share_of_atoms": 0.333, "formation_energy_eV_per_atom": -0.471, "structure_is_from": "the Materials Project"}], "energy_above_that_mixture_meV_per_atom": 13}, "structure": {"cell": {"a": 3.964, "c": 11.834}, "sites": [["Mg", "2g", 0, 0, 0.3376], ["Zr", "1a", 0, 0, 0], ["Pd", "1c", 0.5, 0.5, 0], ["Pd", "2e", 0, 0.5, 0.5], ["Pd", "2h", 0.5, 0.5, 0.3329], ["Pd", "4i", 0, 0.5, 0.1678]], "relaxed_in": "r²SCAN", "before_relaxation": {"source": "a calculated one from the Alexandria database", "space_group": "P4/mmm", "cell": {"a": 4.004, "c": 11.927}, "sites": [["Mg", "2g", 0, 0, 0.338], ["Zr", "1a", 0, 0, 0], ["Pd", "1c", 0.5, 0.5, 0], ["Pd", "2e", 0, 0.5, 0.5], ["Pd", "2h", 0.5, 0.5, 0.3333], ["Pd", "4i", 0, 0.5, 0.1683]]}}, "notes_on_the_results": {"notes": ["No lower state came from starting with parallel or opposed spins."]}, "run_times": {"relaxation_and_ground_state": ["The learned potential PET-MAD, first guess at the structure, which DFT may not use (12 atoms): 10 s on 4 vCPUs (AMD EPYC).", "r²SCAN single point, 9 runs (12 atoms): from 12 s (196 k-points, light settings) to 30 s (243 k-points, spin-polarised, light settings) on 4 vCPUs (AMD EPYC), summing to 2.9 min.", "r²SCAN single point, 4 runs (spin-polarised, light settings): from 13 s (12 atoms, 243 k-points) to 21 s (24 atoms, 100 k-points) on 16 vCPUs (AMD EPYC), summing to 64 s.", "r²SCAN relaxation (12 atoms, 196 k-points, 5 steps): 11 s on 16 vCPUs (AMD EPYC).", "r²SCAN single point with band energies (12 atoms, 256 k-points, bands at 126 k-points): 13 s on 16 vCPUs (AMD EPYC).", "Together these used 36 vCPU-minutes."]}}